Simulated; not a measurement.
{"formula": "NaLi3SiO4", "space_group": "I4_1/a", "property": "point defect", "of": {"defect": "Na on Li's site", "site": ["Li", "16f", 0.03, 0.0895, 0.5632]}, "method": {"name": "r²SCAN supercell at one k-point, searched from several starting structures in PBEsol, corrected for its size, and set against HSE06's band edges", "program": "VASP 6.6.1, with our DFT code for the band edges and the permittivity, and pydefect 0.10.1 for the correction", "known_error": "This sort of defect wasn't checked systematically, but donors' levels deeper than 0.1 eV were 0.4 eV from measured ones on average, and anion vacancies' 0.6 eV, and localised holes were up to 0.8 eV too deep; formation energies were 0.5 eV off for Schottky and Frenkel pairs, nearly all in halides, and a like calculation of neutral oxygen vacancies was 0.8 eV off."}, "notes": ["An electron that might trap itself beside it wasn't sought. Only the nearest neighbours are listed, so longer bonds may be left out. HSE06 often makes so wide a gap too narrow, by a few tenths of an eV or, in the widest, by over 2 eV, so levels may lie further from one edge or both than is given, and one just inside the true gap may be missed. The edges' error also passes into the formation energies of charged states, and of those with a shallow or localised carrier.", "The remaining notes are on the crystal's structure and ground state.", "The gap in r²SCAN is typically 20 to 30% too narrow, by our tests."], "caution": "Some of these results are doubtful; see the notes after them.", "structure": {"origin_choice": 2, "cell": {"a": 10.731, "c": 12.571}, "sites": [["Na", "16f", 0.2214, 0.0136, 0.4046], ["Li", "16f", 0.0003, 0.385, 0.3212], ["Li", "16f", 0.0201, 0.092, 0.056], ["Li", "16f", 0.03, 0.0895, 0.5632], ["Si", "16f", 0.0383, 0.0691, 0.8054], ["O", "16f", 0.0397, 0.3982, 0.9138], ["O", "16f", 0.0519, 0.4234, 0.7009], ["O", "16f", 0.0829, 0.4235, 0.1834], ["O", "16f", 0.0951, 0.4138, 0.453]], "relaxed_in": "r²SCAN", "starting_structure": "a measured one from the Crystallography Open Database"}, "values": {"host_band_gap_eV": 6.47, "stable_charges": [1, 0], "transition_levels": [{"charges": "+1/0", "above_valence_band_eV": 1.1, "below_conduction_band_eV": 5.37, "kind": "hole localised at the defect"}], "formation_energy_with_fermi_level_at_valence_band_top_eV": {"+1": -0.73, "0": 0.37}, "formation_energy_with_fermi_level_in_mid_gap_eV": 0.37, "growth_for_these_energies": {"favours_the_defect": "most", "chemical_potentials_from_elements_at_0_K_eV": {"Na": 0.0, "Li": -0.7}, "in_equilibrium_with": ["solid Na₄SiO₄ from the Materials Project"]}, "opposite_growth": {"chemical_potentials_from_elements_at_0_K_eV": {"Na": 0.0, "Li": -0.35}, "in_equilibrium_with": ["solid Li₄SiO₄ from the Materials Project"], "adds_to_formation_energy_eV": 0.35}, "unpaired_electrons": {"+1": 1, "0": 0}, "capture_of_a_carrier": {"charge_before": 1, "captures": "electron", "zero_phonon_line_eV": 5.37, "relaxation_energy_eV": 1.55, "mean_phonon_energy_meV": 75, "huang_rhys_factor": 20.6, "classical_barrier_to_nonradiative_capture_eV": 2.37, "emission_peak_if_radiative_eV": 3.83, "emission_width_at_300_K_eV": 0.85}}, "ground_state": {"method": "r²SCAN", "program": "our DFT code", "energy_above_hull_meV_per_atom": 0, "magnetic_order": "none"}, "notes_on_the_results": {"notes": ["Charges from +2 to −2 were calculated, in a supercell of 72 atoms whose images lie 9.9 Å apart. There, at one mean-value k-point, away from Γ, VASP relaxed 19 defect structures with PBEsol, and then, with r²SCAN, the best at each charge that the defect held. A relaxation stops, often at its first step in the second functional, once it is predicted to gain under 4 meV more in the first or 8 meV in the second, and that gain is counted. One that runs out of steps may have up to 50 meV left. The size correction (after Kumagai and Oba) uses a static permittivity of 7.4 to 8.1 by axis. Of three sites it is on the one that is lowest at a charge of 0, by 0.06 and 0.06 eV in PBEsol. Its other charges were started only there, and on another site its levels may differ.", "Aligned by the mean electrostatic potential, HSE06's valence-band top lies 0.82 eV below r²SCAN's, and its conduction-band bottom 0.20 eV above r²SCAN's, whose gap is 5.46 eV with the supercell's settings. Unless it is said below, a deep level stays put while those edges move, so its depth changes by that edge's shift.", "At the level (+1/0) the hole is localised on a pair of O that were 2.59 Å apart. Its energy is taken from the orbital that it empties, in the distorted cell with that orbital filled, since r²SCAN would spread it out, and moves with the valence-band top from r²SCAN to HSE06.", "At a charge of 0, it has 4 O at 2.12 to 2.28 Å, where Li had 4 O at 1.93 to 2.02 Å, and lies 0.3 Å off the site. At a charge of +1 the defect has the localised hole. It is shared by two O, which close from 2.59 to 2.34 Å and hold 46% of its orbital each.", "At a charge of +1 the defect can capture an electron from the conduction-band bottom, which frees 5.37 eV. The atoms then move, by 2.2 amu^½ Å in mass-weighted distance, and give 1.55 eV to phonons, so the emission peaks at 3.83 eV. Of that relaxation, 0.59 eV is the correction for the cell's size, mostly for the ions' polarisation beyond it. The motion and its forces are only those within the cell. By the forces that set off that motion, the phonons' mean energy is 75 meV, and so the Huang–Rhys factor is 21. That makes the band 0.80 eV wide at half its height in the cold, and 0.85 eV at 300 K. The two states' parabolas cross 2.4 eV up, which is the classical barrier to capture without light. Any error in HSE06's gap passes into these energies. Stiff modes rule the phonons' mean energy, so the Huang–Rhys factor is a lower bound. In our tests in GaN, this method's emission peaks were 0.15 to 0.9 eV too low.", "By this method a hole also traps itself in the perfect crystal, by 0.95 eV, so no more than the rest of its depth binds it to the defect.", "With the Fermi level at the valence-band top, the formation energy is 1.88 eV at a charge of +2. By these runs that charge is never stable, and in a larger cell the defect may not keep it.", "O₂ is taken as no richer than at 1000 K and 1 bar, and all else is at 0 K. With the Fermi level less than 0.73 eV above the valence-band top its energy is below zero, so it would form until it had pushed the Fermi level back."]}, "run_times": {"this_property": ["Our DFT code, r²SCAN single point (72 atoms, 16 k-points): 7 s on 16 vCPUs (AMD EPYC).", "Our DFT code, HSE06 single point with band energies (72 atoms, 2×2×2 k-mesh, bands at 2 k-points): 4.9 min on 16 vCPUs (AMD EPYC).", "Our DFT code, r²SCAN single point with band energies (72 atoms, 3×3×3 k-mesh, bands at 4 k-points): 11 s on 16 vCPUs (AMD EPYC).", "Our DFT code, r²SCAN DFPT Γ-point phonons, permittivity and Born charges with their ground state (72 atoms, 16 k-points, further k-points of its own for the field's response): 4.5 min on 16 vCPUs (AMD EPYC).", "pydefect, finite-size charge corrections, 20 runs: 2 to 4 s each on 4 vCPUs (AMD EPYC), summing to 56 s.", "Its runs, timed or not, include those on the perfect crystal, and any on an element, but not those behind its hull of competing phases."]}}